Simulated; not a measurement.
{"formula": "Li4(BH4)(NH2)3", "space_group": "I2_13", "property": "Seebeck coefficient against doping and temperature", "of": {"carriers": "holes"}, "method": {"name": "Boltzmann equation at a constant relaxation time, on r²SCAN's bands with spin–orbit coupling", "program": "The DFT code and BoltzTraP2 26.3.1", "known_error": "In our only tests with gaps over 1 eV in r²SCAN, on three oxides and TiCoSb, whose gaps reach 2.2 eV, it fell short of all 14 measured coefficients, typically by a third."}, "notes": ["BoltzTraP2 interpolated the bands from 34 k-points that symmetry leaves distinct, and misses further points near the edges by about 2 meV.", "Each mass is that of one parabolic band with as many holes and the same conductivity or Seebeck coefficient.", "While one sign of carrier conducts, the coefficient depends on how the relaxation time changes with energy, and not on its length. The second set of values has scattering in proportion to the density of states, which in doped crystals missed measurements by more, nearly always falling short, and sometimes had the wrong sign.", "Doping only moves the Fermi level in the static crystal's bands, which is crude at 10²¹ per cm³. Phonon drag and polarons are left out, and whether the crystal can be so doped or so heated isn't calculated.", "The remaining notes are on the crystal's structure and ground state.", "The gap in r²SCAN is typically 20 to 30% too narrow, by our tests."], "caution": "Some of these results are doubtful; see the notes after them.", "values": {"net_doping_per_cm3": [1e+18, 1e+19, 1e+20, 1e+21], "seebeck_coefficient_microvolt_per_K": {"300 K": [756, 557, 359, 165], "600 K": [826, 628, 430, 234], "900 K": [857, 658, 460, 262]}, "seebeck_coefficient_with_scattering_by_density_of_states_microvolt_per_K": {"300 K": [711, 513, 316, 134], "600 K": [812, 614, 416, 225], "900 K": [853, 654, 456, 260]}, "conductivity_over_relaxation_time_1e18_per_ohm_m_s": {"300 K": [0.0022, 0.022, 0.21, 1.8], "600 K": [0.0013, 0.013, 0.13, 1.2], "900 K": [0.001, 0.01, 0.1, 0.98]}, "fermi_level_below_the_valence_band_top_eV": {"300 K": [-0.18, -0.12, -0.06, 0.01], "600 K": [-0.41, -0.29, -0.17, -0.05], "900 K": [-0.65, -0.47, -0.29, -0.11]}, "conductivity_mass_in_electron_masses": {"300 K": [13, 13, 13, 16], "600 K": [21, 21, 22, 23], "900 K": [27, 27, 27, 29]}, "seebeck_mass_in_electron_masses": {"300 K": [7.6, 7.6, 7.6, 7.0], "600 K": [6.6, 6.6, 6.6, 6.4], "900 K": [5.6, 5.6, 5.5, 5.4]}, "highest_power_factor_over_relaxation_time_1e10_W_per_m_K2_s": {"300 K": 5.0, "600 K": 6.6, "900 K": 6.7}, "doping_at_that_power_factor_per_cm3": {"300 K": 7e+20, "600 K": 1e+21, "900 K": 1e+21}, "seebeck_coefficient_at_that_power_factor_microvolt_per_K": {"300 K": 190, "600 K": 234, "900 K": 262}, "gap_of_these_bands_eV": 4.25}, "structure": {"cell": {"a": 10.472}, "sites": [["Li", "8a", 0.267, 0.267, 0.267], ["Li", "12b", 0.7304, 0, 0.25], ["Li", "12b", 0.9676, 0, 0.25], ["B", "8a", 0.1385, 0.1385, 0.1385], ["N", "24c", 0.1104, 0.3675, 0.8475], ["H", "8a", 0.0713, 0.0713, 0.0713], ["H", "24c", 0.0547, 0.4468, 0.8568], ["H", "24c", 0.0721, 0.3346, 0.3689], ["H", "24c", 0.1056, 0.1324, 0.2501]], "relaxed_in": "r²SCAN", "starting_structure": "a measured one from the Crystallography Open Database"}, "ground_state": {"method": "r²SCAN", "program": "dft", "energy_above_hull_meV_per_atom": 5, "magnetic_order": "none"}, "notes_on_the_results": {"notes": ["The holes are so heavy that they may hop rather than move in bands, which the calculation assumes.", "The bands have a gap of 4.25 eV, against a gap of 4.25 eV without spin–orbit coupling.", "Within 0.3 eV of their top, the valence bands have maxima at H (one valley, shared by 2 bands), at Γ (one valley, shared by 2 bands, 0.06 eV lower), at N (one valley, in one spin–orbit branch, 0.16 eV lower), at P (one valley, 0.17 eV lower) and further off at other points. Valleys with a barrier of under 15 meV between them count as one. Where the coupling parts the spins, a valley that is named for a point may lie beside it.", "The highest power factor is sought among the dopings of 10¹⁷ to 10²¹ per cm³ that give the coefficient the carriers' own sign, and leave the Fermi level within 0.5 eV of the gap. At 600 and 900 K it is still rising at one of those limits.", "The remaining notes are on the crystal's structure and ground state.", "Its volume ends 6% smaller than in the measured structure from which it began, which is beyond the usual error."]}, "run_times": {"this_property": ["r²SCAN+SOC single point with band energies, 3 runs (72 atoms, 3×3×3 k-mesh): from 26 s (bands at 8 k-points) to 1.9 min (bands at 43 k-points) on 16 vCPUs (Intel Xeon), summing to 2.8 min.", "BoltzTraP2, band interpolation and Boltzmann transport (72 atoms, 30 bands, 34 irreducible k-points): 7 s on 4 vCPUs (AMD EPYC).", "BoltzTraP2, band interpolation and search for valleys (72 atoms, 30 bands, 34 irreducible k-points): 2 s on 4 vCPUs (AMD EPYC).", "Together these used 45 vCPU-minutes."]}}